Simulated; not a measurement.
{"formula": "Ag2O3", "space_group": "Fdd2", "property": "point defect", "of": {"defect": "interstitial O"}, "method": {"name": "HSE06 supercell at one k-point, with the atoms held where r²SCAN left them after a search in PBEsol, and corrected for its size", "program": "VASP 6.6.1, with our DFT code for the band gap and the permittivities, and pydefect 0.10.1 for the correction"}, "notes": ["Charges from 0 to −2 were calculated, in a supercell of 80 atoms whose images lie 10.5 Å apart. There, at one mean-value k-point, away from Γ, VASP relaxed ten defect structures with PBEsol, and then, with r²SCAN, the best at each charge that the defect held. A relaxation stops, often at its first step in the second functional, once it is predicted to gain under 4 meV more in the first or 8 meV in the second, and that gain is counted. One that runs out of steps may have up to 50 meV left. The size correction (after Kumagai and Oba) uses a static permittivity of 9.2 to 15.6 by axis.", "VASP then ran HSE06 on one of the defect's structures and on the perfect cell, with the atoms held. Those are the states that were stable in r²SCAN or might become so, and the hybrid hasn't tested any other charge. The valence-band top is the perfect cell's highest level, moved by r²SCAN's step from its k-point to the true top, and the gap of 1.8 eV is HSE06's by our DFT code.", "Only its likeliest places were calculated, so a lower one may have been missed. Only the nearest neighbours are listed, so longer bonds may be left out.", "The remaining notes are on the crystal's structure and ground state.", "In our tests on oxides and fluorides of Cu or Ag that is beyond divalent, the gap in r²SCAN was typically 45 to 65% narrower than HSE06's, which may itself be too wide."], "values": {"host_band_gap_eV": 1.75, "stable_charges": [0], "further_charges_may_be_stable": true, "transition_levels": []}, "structure": {"cell": {"a": 10.495, "b": 12.902, "c": 3.695}, "sites": [["Ag", "16b", 0.1175, 0.2035, 0], ["O", "8a", 0, 0, 0.0864], ["O", "16b", 0.0173, 0.3323, 0.1199]], "relaxed_in": "r²SCAN", "starting_structure": "a measured one from the Crystallography Open Database"}, "ground_state": {"method": "r²SCAN", "program": "our DFT code", "energy_above_hull_meV_per_atom": 86, "magnetic_order": "none"}, "notes_on_the_results": {"notes": ["The defect is neutral at every Fermi level, with no level found in the gap. No positive state was found to be stable in the gap. No negative state was found to be stable in the gap.", "Counting from the valence-band top, the study from r²SCAN's energies, in the same gap, has no level in the gap.", "At a charge of 0, it has 1 O at 1.33 Å.", "No run was made at a positive charge, since the search stops where PBEsol shows no level of the defect's own for more holes, so such a state isn't ruled out."], "on_the_method": {"known_error": "This sort of defect wasn't checked systematically, but donors' levels deeper than 0.1 eV were 0.3 eV from measured ones on average, and anion vacancies' 0.5 eV."}}, "run_times": {"this_property": ["Our DFT code, r²SCAN single point (10 atoms, 81 k-points): 11 s on 4 vCPUs (AMD EPYC).", "Our DFT code, HSE06 single point with band energies (10 atoms, 192 k-points, bands at 5 k-points): 1.9 min on 16 vCPUs (AMD EPYC).", "Our DFT code, r²SCAN single point with band energies (10 atoms, 192 k-points, bands at 4 k-points): 13 s on 4 vCPUs (AMD EPYC).", "Our DFT code, r²SCAN DFPT Γ-point phonons, permittivity and Born charges with their ground state (10 atoms, 192 k-points, further k-points of its own for the field's response): 2.8 min on 4 vCPUs (Intel Xeon Platinum 8488C).", "pydefect, finite-size charge corrections, 4 runs: 2 s each on 4 vCPUs (Intel Xeon), summing to 8 s.", "Its runs, timed or not, include those on the perfect crystal, and the semilocal search for the defect's structures."]}}